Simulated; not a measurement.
{"series": "Ions by the loss of H from HfHX3, in the gas", "what_changes": "the ligand X", "about": "These values are gathered from the members' own records, and the series may have further members that aren't given here. A pair of members is compared in the methods that have both. The methods disagree on it if two put it in opposite orders, each by more than any stated margin, and it's otherwise too close to tell if one is within that margin. Signs are counted likewise. A percentage is null where the mean size is within the margin. Agreement between methods doesn't show that they're right.", "quantities": [{"quantity": "the threshold at 0 K of dissociative attachment, with the electron on what is lost, in eV", "methods_and_checks": ["A threshold is the least energy that an electron has to bring for the parts at rest, with no barrier or resonance calculated, and a negative one means that the step gives out energy. Single points in PySCF, in a triple-zeta basis with diffuse functions (quadruple zeta for CCSD(T)), on ωB97X-D3(BJ) structures, with a shared spin–orbit shift and, unless the value is vertical, zero-point energy. A member may never have been made. Each ion has the lowest form that any start reached. Other isomers weren't searched for, and may lie lower. Thresholds of attachment aren't checked against measurements."], "members": [{"member": "e⁻ + HfH(iPr)3 → Hf(iPr)3 + H⁻ (X = iPr, isopropyl)", "ωB97M-V": 2.9, "PBE0-D3(BJ)": 2.87, "r²SCAN-D4": 2.81, "B2GP-PLYP-D3(BJ)": 3.03}, {"member": "e⁻ + HfH(vinyl)3 → Hf(vinyl)3 + H⁻ (X = vinyl, vinyl)", "note": "HfH(vinyl)3 has 3 further Hf–C contacts at a bonding distance (2.61 Å) and 3 further Hf–H contacts at a bonding distance (2.36, 2.37 Å). Hf(vinyl)3 has 3 further Hf–C contacts at a bonding distance (2.53, 2.55, 2.59 Å) and 3 further Hf–H contacts at a bonding distance (2.25, 2.28, 2.34 Å).", "ωB97M-V": 2.6, "PBE0-D3(BJ)": 2.64, "r²SCAN-D4": 2.54, "B2GP-PLYP-D3(BJ)": 2.79, "CCSD(T)": 2.62}, {"member": "e⁻ + HfHF3 → HfF3 + H⁻ (X = F)", "ωB97M-V": 2.69, "PBE0-D3(BJ)": 2.68, "r²SCAN-D4": 2.61, "B2GP-PLYP-D3(BJ)": 2.81, "CCSD(T)": 2.68}, {"member": "e⁻ + HfHCl3 → HfCl3 + H⁻ (X = Cl)", "ωB97M-V": 2.52, "PBE0-D3(BJ)": 2.54, "r²SCAN-D4": 2.48, "B2GP-PLYP-D3(BJ)": 2.68, "CCSD(T)": 2.53}, {"member": "e⁻ + HfH(NMe2)3 → Hf(NMe2)3 + H⁻ (X = NMe2, dimethylamido)", "ωB97M-V": 2.87, "PBE0-D3(BJ)": 2.82, "r²SCAN-D4": 2.76, "B2GP-PLYP-D3(BJ)": 3.0}], "agreement": {"margin": 0.05, "all methods": {"on_each_member's_sign": {"agree": 5, "disagree": 0}, "on_each_pair's_order": {"agree": 8, "disagree": 0, "too_close_to_tell": 2}}, "PBE0-D3(BJ) against ωB97M-V": {"on_each_member's_sign": {"agree": 5, "disagree": 0}, "on_each_pair's_order": {"agree": 8, "disagree": 0, "too_close_to_tell": 2}, "mean_difference": -0.006, "mean_absolute_difference_as_percent_of_the_mean_size": 1.1, "mean_absolute_difference_in_changes_between_members_as_percent_of_their_mean_size": 22.3}, "r²SCAN-D4 against ωB97M-V": {"on_each_member's_sign": {"agree": 5, "disagree": 0}, "on_each_pair's_order": {"agree": 9, "disagree": 0, "too_close_to_tell": 1}, "mean_difference": -0.076, "mean_absolute_difference_as_percent_of_the_mean_size": 2.8, "mean_absolute_difference_in_changes_between_members_as_percent_of_their_mean_size": 16.5}, "B2GP-PLYP-D3(BJ) against ωB97M-V": {"on_each_member's_sign": {"agree": 5, "disagree": 0}, "on_each_pair's_order": {"agree": 8, "disagree": 0, "too_close_to_tell": 2}, "mean_difference": 0.146, "mean_absolute_difference_as_percent_of_the_mean_size": 5.4, "mean_absolute_difference_in_changes_between_members_as_percent_of_their_mean_size": 16.5}, "CCSD(T) against ωB97M-V": {"on_each_member's_sign": {"agree": 3, "disagree": 0}, "on_each_pair's_order": {"agree": 3, "disagree": 0}, "mean_difference": 0.00667, "mean_absolute_difference_as_percent_of_the_mean_size": 0.5, "mean_absolute_difference_in_changes_between_members_as_percent_of_their_mean_size": 17.6}}}, {"quantity": "the threshold at 0 K of dissociative ionisation, in eV", "methods_and_checks": ["A threshold is the least energy that an electron has to bring for the parts at rest, with no barrier or resonance calculated, and a negative one means that the step gives out energy. Single points in PySCF, in a triple-zeta basis with diffuse functions (quadruple zeta for CCSD(T)), on ωB97X-D3(BJ) structures, with a shared spin–orbit shift and, unless the value is vertical, zero-point energy. A member may never have been made. Each ion has the lowest form that any start reached. Other isomers weren't searched for, and may lie lower. The check that follows covers only the members that are marked as within it. On 16 measured thresholds of dissociative ionisation (of halomethanes, three hydrides and three carbonyls), ωB97M-V is off by a mean of 0.25 eV (2.1%), which passes the limit of 3% that was set beforehand, as do its trends."], "members": [{"member": "e⁻ + HfH(iPr)3 → Hf(iPr)3⁺ (rearranged) + H + 2 e⁻ (X = iPr, isopropyl)", "note": "Hf(iPr)3⁺ has 2 new Hf–C contacts at a bonding distance (2.55 Å) and 3 new Hf–H contacts at a bonding distance (2.19 Å). So this value isn't comparable with an intact ion's.", "ωB97M-V": 8.53, "PBE0-D3(BJ)": 8.35, "r²SCAN-D4": 8.37, "B2GP-PLYP-D3(BJ)": 8.42}, {"member": "e⁻ + HfH(vinyl)3 → Hf(vinyl)3⁺ + H + 2 e⁻ (X = vinyl, vinyl)", "note": "HfH(vinyl)3 has 3 further Hf–C contacts at a bonding distance (2.61 Å) and 3 further Hf–H contacts at a bonding distance (2.36, 2.37 Å).", "ωB97M-V": 8.97, "PBE0-D3(BJ)": 8.88, "r²SCAN-D4": 8.9, "B2GP-PLYP-D3(BJ)": 8.91, "CCSD(T)": 9.03}, {"member": "e⁻ + HfHF3 → HfF3⁺ + H + 2 e⁻ (X = F)", "ωB97M-V": 11.44, "PBE0-D3(BJ)": 11.31, "r²SCAN-D4": 11.34, "B2GP-PLYP-D3(BJ)": 11.38, "CCSD(T)": 11.44}, {"member": "e⁻ + HfHCl3 → HfCl3⁺ + H + 2 e⁻ (X = Cl)", "ωB97M-V": 11.06, "PBE0-D3(BJ)": 10.88, "r²SCAN-D4": 10.94, "B2GP-PLYP-D3(BJ)": 10.94, "CCSD(T)": 11.05}, {"member": "e⁻ + HfH(NMe2)3 → Hf(NMe2)3⁺ + H + 2 e⁻ (X = NMe2, dimethylamido)", "ωB97M-V": 8.87, "PBE0-D3(BJ)": 8.65, "r²SCAN-D4": 8.68, "B2GP-PLYP-D3(BJ)": 8.68}], "agreement": {"margin": 0.05, "all methods": {"on_each_member's_sign": {"agree": 5, "disagree": 0}, "on_each_pair's_order": {"agree": 10, "disagree": 0}}, "PBE0-D3(BJ) against ωB97M-V": {"on_each_member's_sign": {"agree": 5, "disagree": 0}, "on_each_pair's_order": {"agree": 10, "disagree": 0}, "mean_difference": -0.16, "mean_absolute_difference_as_percent_of_the_mean_size": 1.6, "mean_absolute_difference_in_changes_between_members_as_percent_of_their_mean_size": 3.9}, "r²SCAN-D4 against ωB97M-V": {"on_each_member's_sign": {"agree": 5, "disagree": 0}, "on_each_pair's_order": {"agree": 10, "disagree": 0}, "mean_difference": -0.128, "mean_absolute_difference_as_percent_of_the_mean_size": 1.3, "mean_absolute_difference_in_changes_between_members_as_percent_of_their_mean_size": 3.7}, "B2GP-PLYP-D3(BJ) against ωB97M-V": {"on_each_member's_sign": {"agree": 5, "disagree": 0}, "on_each_pair's_order": {"agree": 10, "disagree": 0}, "mean_difference": -0.108, "mean_absolute_difference_as_percent_of_the_mean_size": 1.1, "mean_absolute_difference_in_changes_between_members_as_percent_of_their_mean_size": 4.0}, "CCSD(T) against ωB97M-V": {"on_each_member's_sign": {"agree": 3, "disagree": 0}, "on_each_pair's_order": {"agree": 3, "disagree": 0}, "mean_difference": 0.0167, "mean_absolute_difference_as_percent_of_the_mean_size": 0.2, "mean_absolute_difference_in_changes_between_members_as_percent_of_their_mean_size": 2.8}}}, {"quantity": "the threshold at 0 K of dissociative attachment, with the electron on what remains, in eV", "methods_and_checks": ["A threshold is the least energy that an electron has to bring for the parts at rest, with no barrier or resonance calculated, and a negative one means that the step gives out energy. Single points in PySCF, in a triple-zeta basis with diffuse functions (quadruple zeta for CCSD(T)), on ωB97X-D3(BJ) structures, with a shared spin–orbit shift and, unless the value is vertical, zero-point energy. A member may never have been made. Each ion has the lowest form that any start reached. Other isomers weren't searched for, and may lie lower. Thresholds of attachment aren't checked against measurements."], "members": [{"member": "e⁻ + HfH(iPr)3 → Hf(iPr)3⁻ + H (X = iPr, isopropyl)", "ωB97M-V": 3.23, "PBE0-D3(BJ)": 3.09, "r²SCAN-D4": 3.1, "B2GP-PLYP-D3(BJ)": 3.03}, {"member": "e⁻ + HfH(vinyl)3 → Hf(vinyl)3⁻ + H (X = vinyl, vinyl)", "note": "HfH(vinyl)3 has 3 further Hf–C contacts at a bonding distance (2.61 Å) and 3 further Hf–H contacts at a bonding distance (2.36, 2.37 Å).", "ωB97M-V": 3.11, "PBE0-D3(BJ)": 2.91, "r²SCAN-D4": 2.85, "B2GP-PLYP-D3(BJ)": 2.88, "CCSD(T)": 2.86}, {"member": "e⁻ + HfHF3 → HfF3⁻ + H (X = F)", "ωB97M-V": 2.21, "PBE0-D3(BJ)": 2.14, "r²SCAN-D4": 2.27, "B2GP-PLYP-D3(BJ)": 2.09, "CCSD(T)": 2.08}, {"member": "e⁻ + HfHCl3 → HfCl3⁻ + H (X = Cl)", "ωB97M-V": 1.94, "PBE0-D3(BJ)": 1.93, "r²SCAN-D4": 2.06, "B2GP-PLYP-D3(BJ)": 1.86, "CCSD(T)": 1.81}, {"member": "e⁻ + HfH(NMe2)3 → Hf(NMe2)3⁻ + H (X = NMe2, dimethylamido)", "ωB97M-V": 3.52, "PBE0-D3(BJ)": 3.31, "r²SCAN-D4": 3.35, "B2GP-PLYP-D3(BJ)": 3.3}], "agreement": {"margin": 0.05, "all methods": {"on_each_member's_sign": {"agree": 5, "disagree": 0}, "on_each_pair's_order": {"agree": 10, "disagree": 0}}, "PBE0-D3(BJ) against ωB97M-V": {"on_each_member's_sign": {"agree": 5, "disagree": 0}, "on_each_pair's_order": {"agree": 10, "disagree": 0}, "mean_difference": -0.126, "mean_absolute_difference_as_percent_of_the_mean_size": 4.5, "mean_absolute_difference_in_changes_between_members_as_percent_of_their_mean_size": 12.7}, "r²SCAN-D4 against ωB97M-V": {"on_each_member's_sign": {"agree": 5, "disagree": 0}, "on_each_pair's_order": {"agree": 10, "disagree": 0}, "mean_difference": -0.076, "mean_absolute_difference_as_percent_of_the_mean_size": 5.3, "mean_absolute_difference_in_changes_between_members_as_percent_of_their_mean_size": 23.7}, "B2GP-PLYP-D3(BJ) against ωB97M-V": {"on_each_member's_sign": {"agree": 5, "disagree": 0}, "on_each_pair's_order": {"agree": 10, "disagree": 0}, "mean_difference": -0.17, "mean_absolute_difference_as_percent_of_the_mean_size": 6.1, "mean_absolute_difference_in_changes_between_members_as_percent_of_their_mean_size": 9.6}, "CCSD(T) against ωB97M-V": {"on_each_member's_sign": {"agree": 3, "disagree": 0}, "on_each_pair's_order": {"agree": 3, "disagree": 0}, "mean_difference": -0.17, "mean_absolute_difference_as_percent_of_the_mean_size": 7.0, "mean_absolute_difference_in_changes_between_members_as_percent_of_their_mean_size": 10.3}}}]}